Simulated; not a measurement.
{"film": "amorphous In–Ga–Zn oxide (In:Ga:Zn = 2:1:2)", "defect": "a proton", "series": "Protons in whole cells of amorphous In–Ga–Zn oxides, from film to film", "method": "Plane-wave PAW DFT in our DFT code, at the one k-point (¼, ¼, ¼) and at the film's own fixed lattice. r²SCAN found the structures, with the middle of a smooth cutoff at 330 eV in the searches and then at 540 eV. HSE06, DD-PBE0 and HISS are single points at those structures, at 510 eV. DD-PBE0 has 1/ε∞ = 0.265 of exact exchange, by the film's calculated ε∞, and HISS is a double range-separated hybrid. An even number of electrons was relaxed without spin, and then tested for a lower magnetic state in r²SCAN, but not in the hybrids. \"HSE06, relaxed\" has each structure converged again in HSE06. The search alone was at the k-point (½, ½, ½). A site is named by the metals about its O in the perfect film. The proton was relaxed from three starts on every O, and from more on the lower ones, with no anneal of the film. The hydride was relaxed in holes throughout the cell, and again about the lowest. A minimum or a hop wasn't kept if its atoms that move over 0.5 Å are 20 or more, and form a chain across the cell, and so join their own images. A glass can relax for good when it's disturbed. So at low or limiting minima the defect was undone and the film relaxed, and any gain of over 0.05 eV was added back there, and at each minimum that is nearer to that film than to the first. That test can miss a gain, so a low site may still owe some of its depth to one. It can also find a gain that a form hadn't taken, which puts that form too high. At −1, H was also searched throughout the cell as a hydroxyl beside two electrons that metals trap, mostly by drawing two metals together as the O between them made way. That search was at (¼, ¼, ¼), and passed over any form whose undoing left the glass itself lower. Each such form has its own correction for images. It had no hops, so how fast it arises is unknown. The table's energies are r²SCAN single points at 540 eV on the search's structures. An O's lowest minimum may also be one that the search for hops came upon, and the low sites were searched hardest. The cell's lowest were relaxed again at 540 eV. A linear fit of ours, of the hybrids' energies to interatomic distances, then picked any further minima of charge +1 that a hybrid might put under the lowest, and up to three of those were converged too. One was passed over if it lay in another relaxed film, or if its own or a neighbour's undoing showed a gain in r²SCAN, or by that fit one of over half its depth in a hybrid. No value is the fit's. A formation energy has the Fermi level at the same method's conduction edge, with the atoms at rest, counts O from ½O₂ and H from ½H₂, and has Kumagai and Oba's correction for a charge's images, as the mean over the cell's converged structures at that charge. The level is the Fermi level at which the lowest forms that were found at the two charges tie, wherever they lie in the cell. It's counted from that edge, so one in the gap is negative. Lengths, charges and harmonic wavenumbers are r²SCAN's. In, Ga and Zn count as bonded to O within 2.65, 2.35 and 2.5 Å, and to H within 2.45, 2.2 and 2.25. A bond to O is broken or made if it passes that by 0.15 Å on both sides.", "film's_making": "The film is modelled by 7 cubic, periodic and stoichiometric cells of 161 atoms, with no surface and no hydrogen of their own. A learned potential cooled each from a melt, at 10 K/ps from 1,900 to 700 K, at no pressure. 1 more of this film's cells was dropped for beginning to crystallise. r²SCAN relaxed the cells to zero pressure, though a cube keeps a shear stress of about 1 GPa, and aged them: it put a vacancy (neutral, and +2) or a proton at each O, or a hydride beside each metal atom, relaxed, undid that and relaxed again, and kept any form that was over 0.04 eV lower with no O–O or metal–metal bond. A wider search can still find lower ones. A sputtered or ALD film isn't made so, and its structure may differ.", "known_errors": "In six cells of different compositions, r²SCAN's search for the proton went on with more starts at every O and about 70% more hops, which lowered the lowest site in one, by 0.06 eV. An anneal by a learned potential, of 32 ps at up to 900 K, then led to a deeper site in two, by 0.12 and 0.18 eV (9 and 15% of the long-range barrier), or in all six, by up to 0.5, if changes that span the cell count. None of those cells was of lowered density. Some of a site's depth in a hybrid may be a gain of the film's that r²SCAN lacks. The remaining tests were of defects at single sites in such films. Forms in five compositions were relaxed again in cells eight times as large, in r²SCAN at the lower cutoff and with no new search. Some bare vacancies then gave their electrons to the band, and fell by 0.4 to 1.5 eV (30% of r²SCAN's gap or more), so the small cell can hold forms that a film wouldn't. They were all three neutral ones whose filled level lay within 0.3 eV of the conduction edge, three of 13 from there to 0.7, and seven of nine at +1 within 0.6, but none of 13 deeper forms. With electrons kept at the defect, 39 levels moved by 0.05 eV (root mean square; 4% of that gap), and 81 formation energies by 0.06, but 20 others, in which more than five atoms move over 0.5 Å, by 0.18 (15%). At the same structures, 16 r²SCAN levels differed in VASP by 0.04 eV, and 40 formation energies by 0.07 (root mean squares; 3 and 5% of the gap). From each method's conduction edge, 29 levels lay on average 0.57 eV higher in r²SCAN than in the RPA with G₀W₀'s edge, and 0.40 higher in HSE06 (19 and 14% of G₀W₀'s gap). DD-PBE0's and HISS's differed from the RPA's by 2 and 5% of it (root mean squares), though their gaps are 17% wider. Those tests were made before the hydroxyl was searched at −1. With about twice the starts its energy stayed within 0.05 eV at 17 of 24 sites, fell at six, by up to 0.3 eV (about 25% of r²SCAN's gap), and rose at one, by 0.4. A site then also starts from the whole cell's other minima, which lowered about one in eight, by a median of 0.3 eV and up to 1.2. Others may be missed by as much. In cells eight times as large, 20 forms with two electrons trapped beside one H were relaxed again too. Five of the nine whose filled level lay over r²SCAN's conduction edge or within 0.3 eV of it gave them to the band, but none of 11 deeper ones. With their electrons kept, their levels moved by 0.05 eV (root mean square; 3% of r²SCAN's gap). With the hydroxyl, 13 r²SCAN levels differed in VASP by 0.02 eV (2% of the gap), and 11 lay on average 0.57 eV over the RPA's, HSE06's 0.36 over, DD-PBE0's 0.04 under and HISS's 0.06 over (19, 12, 1 and 2% of G₀W₀'s gap). The correction for images puts its whole charge at the H, which by a model of two point charges lowers its level by about 0.02 eV.", "lab_check": "We found no measured thermodynamic level or formation energy of this defect in an amorphous film, so those and their trends with composition are unchecked. r²SCAN and HSE06 make H a shallow donor in crystalline ZnO, In₂O₃ and β-Ga₂O₃, as H or muonium is observed to be, while DD-PBE0 and HISS put its (+1/−1) level 0.3 eV under β-Ga₂O₃'s conduction edge. In dense amorphous InGaZnO₄ each method makes the lowest H⁺ stabler than the lowest H⁻ up to the conduction edge, in all eight cells, and in HSE06 no neutral atom was stable at any of 58 sites, as measured carriers and muons imply. A hydroxyl beside two trapped electrons, which was searched after that check, is stabler than the cell's lowest H⁺ at the edge in one of them in DD-PBE0 and HISS, and in none in r²SCAN or HSE06. With no bar set, H⁻'s filled level there (at the 50 or so sites where it stood out from the valence band) was on average 27% shallower in HSE06 than a measured state that grows with H but may be OH's, and 3 to 6% deeper in HISS and DD-PBE0. Five of hydrogen's harmonic wavenumbers in crystalline ZnO and In₂O₃ were 5.3% from measured ones in r²SCAN (root mean square, with the stretches' anharmonicity taken out), which just misses our bar of 5%. HSE06's gap of amorphous InGaZnO₄ is 21% under measured ones, and DD-PBE0's and HISS's are 8 to 9% over.", "cell": {"name": "cell 1", "atoms": "In28 Ga14 Zn28 O91", "side_Å": 12.74, "film's_density_g/cm³": 6.03, "defects_per_cm³": "5e+20"}, "table_in_r²SCAN": {"columns": "the O and its metals; and at its lowest minimum, H's distances to that O and to the next in Å, the furthest move of an atom of the film in Å, and the energy. Energies are in eV, over the table's lowest.", "rows": ["70 InZn2 0.974 2.21 0.8 0.74", "71 In3Zn 1.025 1.58 0.5 1.39", "72 InGaZn2 0.989 1.91 1.0 0.36", "73 InGaZn 0.974 2.17 0.7 0.42", "74 InGa2Zn 0.978 2.17 0.8 1.99", "75 In3 0.972 2.58 0.2 0.83", "76 In2Zn2 0.997 1.62 0.7 0.96", "77 In3 0.985 1.86 0.4 0.75", "78 In3Zn 0.969 2.43 0.5 0.74", "79 In2Ga2 0.986 1.72 0.4 0.71", "80 In2Zn2 0.974 2.47 1.4 0.93", "81 InGaZn2 0.986 1.81 0.9 0.94", "82 In2Zn 0.968 2.43 0.6 0.50", "83 In2Zn 0.977 1.94 0.3 0.47", "84 InZn3 0.975 2.14 0.8 1.44", "85 GaZn3 1.020 1.52 1.5 0.70", "86 In2Zn2 1.024 1.57 0.5 1.16", "87 In2GaZn 0.995 1.77 0.5 1.37", "88 In2GaZn 0.985 1.94 0.7 1.03", "89 InZn3 0.987 1.76 0.7 1.18", "90 In2GaZn 1.007 1.68 0.9 1.22", "91 In2Zn2 0.968 2.09 0.7 0.60", "92 In3Zn 0.973 2.18 0.8 0.85", "93 In3Zn 0.975 1.95 1.0 0.45", "94 InGaZn2 0.988 1.89 0.7 1.22", "95 In3 0.969 2.61 0.7 0.43", "96 InGaZn 0.981 2.01 0.2 0.70", "97 In2Zn 0.993 1.78 1.1 0.33", "98 In2Zn2 0.992 1.74 1.0 0.26", "99 InGaZn 0.977 2.05 0.4 0.88", "100 InGaZn 0.970 2.54 0.2 0.91", "101 In2GaZn 0.990 1.65 0.9 0.30", "102 In2Zn2 0.969 2.28 0.9 0.86", "103 Ga2Zn 0.992 1.71 1.1 0.37", "104 In2Ga2 0.978 1.86 0.9 1.29", "105 In2Zn 0.974 2.19 0.8 0.21", "106 In3Zn 1.037 1.49 0.9 0.52", "107 In2Zn2 0.977 1.98 0.9 0.66", "108 Ga2Zn 0.971 2.52 0.4 0.94", "109 InZn3 0.982 1.81 1.3 0.38", "110 In2GaZn 1.023 1.50 1.4 0.99", "111 GaZn3 0.975 2.25 0.6 1.18", "112 InGaZn 0.971 2.29 0.3 0.81", "113 InGaZn 0.970 2.46 0.3 1.12", "114 GaZn3 0.996 1.75 1.1 0.80", "115 InGaZn 1.000 1.74 0.6 0.64", "116 InGa2 0.995 1.82 0.4 1.11", "117 In2GaZn 0.988 1.77 0.5 1.02", "118 Ga2Zn 0.982 2.20 0.6 1.02", "119 In2Zn 0.986 1.81 0.3 0.37", "120 In2Zn 1.065 1.45 1.0 0.87", "121 In2GaZn 0.994 1.74 1.0 0.86", "122 InZn3 0.977 2.06 0.7 0.48", "123 In4 0.978 2.07 0.9 0.48", "124 In3Zn 0.972 2.06 0.5 0.95", "125 InZn3 0.990 1.80 1.2 0.50", "126 In2Ga2 1.002 1.65 0.7 0.42", "127 In3Zn 0.983 1.82 0.7 0.19", "128 In2Zn2 0.987 1.98 1.5 0.59", "129 Ga2Zn 0.994 1.90 0.7 0.72", "130 InGaZn2 1.017 1.61 0.8 1.16", "131 InZn3 0.973 2.50 2.0 0.61", "132 In2Ga 1.000 1.56 0.7 0.92", "133 InGaZn 0.986 1.86 0.3 0.78", "134 In2Zn2 0.975 1.95 0.6 0.81", "135 InGaZn2 0.974 2.07 0.4 1.09", "136 In3 0.973 2.17 0.4 1.12", "137 In3Ga 1.003 1.64 0.7 0.63", "138 Ga2Zn 0.982 2.15 0.4 0.70", "139 In2Zn2 0.972 2.46 1.2 1.01", "140 In2Zn 1.025 1.55 1.0 0.61", "141 InGaZn 0.972 2.22 1.2 0.63", "142 Ga2Zn2 1.014 1.62 0.7 1.72", "143 InGa2 0.972 2.32 0.6 0.82", "144 In3Zn 0.978 2.08 0.6 0.70", "145 In2Zn 0.998 1.64 0.7 0.00", "146 In2Zn 0.989 1.99 0.5 0.63", "147 In2GaZn 0.987 1.83 0.5 1.01", "148 Ga2Zn 0.988 1.92 0.3 1.23", "149 GaZn3 0.968 2.30 0.7 0.57", "150 In2Zn2 1.018 1.65 0.8 1.47", "151 In2Ga 0.973 2.42 0.7 0.71", "152 In4 0.983 1.95 0.6 1.37", "154 Ga2Zn 0.972 2.27 0.2 1.52", "155 In2Zn2 0.985 1.95 0.5 1.52", "156 InGaZn 0.975 2.52 0.3 1.09", "157 In3Ga 0.981 1.82 0.9 0.92", "158 In2Zn2 0.980 2.16 1.0 0.61", "159 InGaZn2 0.973 2.18 1.1 0.50", "160 In2Zn 0.971 2.37 0.2 0.56"], "mean_eV": 0.82, "standard_deviation_eV": 0.36, "mean_by_metals_eV": {"In2Zn": "0.46 at 10 sites", "In3Zn": "0.72 at 8 sites", "InZn3": "0.76 at 6 sites", "In3": "0.78 at 4 sites", "InGaZn": "0.80 at 10 sites", "In2Ga2": "0.80 at 3 sites", "GaZn3": "0.81 at 4 sites", "InGaZn2": "0.88 at 6 sites", "In2Zn2": "0.88 at 13 sites", "Ga2Zn": "0.93 at 7 sites", "In2GaZn": "0.97 at 8 sites"}}, "O_on_which_no_minimum_was_kept": {"InGaZn": 1}, "cell's_gap_eV": {"r²SCAN": 1.28, "HSE06": 2.4, "DD-PBE0": 3.24, "HISS": 3.3, "HSE06, relaxed": 2.45}, "lowest_at_charge_+1": [{"site": "O 145 (In2Zn)", "its_metals_in_the_perfect_film_(and_how_many_O_each_has)": "Zn at 2.00 Å (4 O), In at 2.09 Å (6 O), In at 2.10 Å (5 O)", "hydrogen_is": "a hydroxyl", "hydrogen": [{"nearest_O_Å": 0.997, "next_O_Å": 1.65, "between_those_O_Å": 2.64, "nearest_O's_metals": "Zn at 2.09 Å (4 O), In at 2.20 Å (6 O), In at 2.20 Å (6 O)", "Bader_charge_e": 0.61}], "H's_wavenumbers_cm⁻¹": [3041, 1161, 969], "film's_change": {"furthest_move": "O by 0.72 Å", "move_over_0.5_Å": "1 O", "bonds_broken": "1 Ga–O and 1 Zn–O", "bonds_made": "1 Zn–O"}, "atoms_within_3.5_Å_xyz": "H 0.00 0.00 0.00; O 0.20 -0.95 -0.21; O -0.45 1.55 0.33; In -1.80 0.70 1.76; Zn 0.07 -1.38 -2.26; In 2.37 -1.24 0.04; In -1.50 -2.24 0.36; In -0.63 1.88 -1.93; In 1.49 2.39 0.48; O 2.76 0.83 -0.23; O -1.15 -1.44 2.37; O 0.48 0.36 -2.96; O -2.98 -0.72 0.67; O 1.30 0.13 2.97; O -2.41 0.87 -2.14; O -1.41 -2.54 -1.86; O 2.06 -1.76 -2.18", "formation_energy_eV": {"r²SCAN": -1.28, "HSE06": -1.07, "DD-PBE0": -0.71, "HISS": -0.69, "HSE06, relaxed": -1.03}}, {"site": "O 145 (In2Zn)", "its_metals_in_the_perfect_film_(and_how_many_O_each_has)": "Zn at 2.00 Å (4 O), In at 2.09 Å (6 O), In at 2.10 Å (5 O)", "hydrogen_is": "a hydroxyl", "hydrogen": [{"nearest_O_Å": 0.998, "next_O_Å": 1.64, "between_those_O_Å": 2.64, "nearest_O's_metals": "Zn at 2.09 Å (4 O), In at 2.19 Å (6 O), In at 2.20 Å (6 O)", "Bader_charge_e": 0.61}], "H's_wavenumbers_cm⁻¹": [3021, 1163, 973], "film's_change": {"furthest_move": "O by 0.41 Å"}, "atoms_within_3.5_Å_xyz": "H 0.00 0.00 0.00; O 0.18 -0.96 -0.22; O -0.42 1.55 0.34; In -1.79 0.71 1.75; Zn 0.06 -1.38 -2.26; In 2.34 -1.26 0.03; In -1.48 -2.26 0.39; In -0.57 1.93 -1.90; O 2.74 0.79 -0.22; In 1.53 2.38 0.50; O 0.46 0.37 -2.94; O -1.15 -1.45 2.37; O -2.96 -0.70 0.65; O 1.31 0.11 2.98; O -2.45 1.04 -2.02; O -1.43 -2.52 -1.86; O 2.04 -1.78 -2.19", "formation_energy_eV": {"r²SCAN": -1.24, "HSE06": -1.1, "DD-PBE0": -0.75, "HISS": -0.82, "HSE06, relaxed": -1.06}}], "lowest_H⁻_at_charge_−1,_from_160_starts": [{"hydrogen_is": "H on metal", "hydrogen": [{"nearest_O_Å": 2.544, "its_metals": "Zn at 1.83 Å (4 O), In at 1.88 Å (5 O)", "Bader_charge_e": -0.43}], "H's_wavenumbers_cm⁻¹": [1379, 888, 576], "film's_change": {"furthest_move": "Zn by 1.02 Å", "move_over_0.5_Å": "1 Zn", "bonds_broken": "1 Zn–O", "bonds_made": "1 Zn–O"}, "atoms_within_3.5_Å_xyz": "H 0.00 0.00 0.00; Zn -0.26 0.94 1.55; In -0.84 -0.05 -1.69; Zn -1.15 -1.76 1.24; O 1.81 0.61 1.68; O -1.61 1.82 -0.99; O 0.41 -1.88 -1.90; O -2.29 -1.45 -0.53; O -1.95 -0.09 1.96; O 0.67 -2.48 1.34; O 0.13 2.77 0.93; O 2.72 0.18 -1.53; In 2.19 2.41 0.59; Zn 0.65 -3.28 -0.44; Ga -0.45 3.24 -0.97", "formation_energy_eV": {"r²SCAN": 1.17, "HSE06": 1.09, "DD-PBE0": 0.73, "HISS": 0.77, "HSE06, relaxed": 1.05}}, {"hydrogen_is": "H on metal", "hydrogen": [{"nearest_O_Å": 2.474, "its_metals": "Zn at 1.80 Å (4 O), In at 1.83 Å (4 O)", "Bader_charge_e": -0.41}], "H's_wavenumbers_cm⁻¹": [1535, 900, 539], "film's_change": {"furthest_move": "O by 0.65 Å", "move_over_0.5_Å": "2 O", "bonds_broken": "2 In–O", "bonds_made": "1 In–O"}, "atoms_within_3.5_Å_xyz": "H 0.00 0.00 0.00; Zn -0.35 0.84 1.55; In -1.09 -0.24 -1.45; O 1.74 0.54 1.67; O -1.73 1.74 -0.97; O 0.24 -1.92 -1.92; O -1.97 -0.28 2.01; O 0.00 2.70 0.95; O 0.68 -2.48 1.40; O -2.56 -1.52 -0.64; O 2.60 0.14 -1.59; Zn -0.96 -1.96 2.19; In 2.07 2.36 0.59; Zn 0.46 -3.29 -0.36; Ga -0.57 3.18 -0.99; O 1.30 2.84 -1.44", "formation_energy_eV": {"r²SCAN": 1.19, "HSE06": 1.06, "DD-PBE0": 0.69, "HISS": 0.73, "HSE06, relaxed": 1.01}}], "level_(+1/−1)_with_H⁻_alone_at_−1,_from_the_conduction_edge_eV": {"r²SCAN": 1.23, "HSE06": 1.08, "DD-PBE0": 0.72, "HISS": 0.77, "HSE06, relaxed": 1.04}, "methods_agree_on_its_sign": true, "lowest_hydroxyls_beside_two_trapped_electrons_at_charge_−1,_from_395_starts": [{"hydrogen_is": "a hydroxyl", "hydrogen": [{"nearest_O_Å": 1.004, "next_O_Å": 1.66, "between_those_O_Å": 2.66, "nearest_O's_metals": "Ga at 1.89 Å (5 O), Zn at 1.97 Å (4 O)", "Bader_charge_e": 0.63}], "trapped_electrons": {"of_the_highest_filled_level": "In with 3 O has 32% (and gains 0.86 e)"}, "H's_wavenumbers_cm⁻¹": [2932, 1236, 872], "film's_change": {"furthest_move": "O by 0.94 Å", "move_over_0.5_Å": "4 O and 1 In", "bonds_broken": "2 In–O, 1 Ga–O and 1 Zn–O", "bonds_made": "1 In–O and 1 Zn–O"}, "atoms_within_3.5_Å_xyz": "H 0.00 0.00 0.00; O 0.34 -0.27 -0.91; O -0.33 0.60 1.51; Ga 1.91 0.71 -1.23; O 2.48 0.14 0.66; Zn -0.98 -0.97 -2.19; In 1.49 1.59 1.91; O -2.24 -1.65 -0.87; Zn 2.10 -1.65 1.38; O 1.77 2.42 -0.49; In -1.55 2.34 1.34; Zn -1.65 -0.37 2.66; In -1.20 -2.92 0.52; O -1.48 2.77 -0.73; O 0.58 -2.84 1.75", "formation_energy_eV": {"r²SCAN": 0.48, "HSE06": 0.33, "DD-PBE0": 0.01, "HISS": 0.26, "HSE06, relaxed": 0.27}, "notes": ["Here, in r²SCAN and HSE06, the highest filled level lies over the conduction edge or within 0.3 eV of it, so in a larger cell the band may take its electrons.", "The film doesn't go back once this form is undone, but in r²SCAN stays 0.10 eV over where it began, which could hide a gain of its own."]}, {"hydrogen_is": "a hydroxyl", "hydrogen": [{"nearest_O_Å": 0.989, "next_O_Å": 1.77, "between_those_O_Å": 2.75, "nearest_O's_metals": "Ga at 1.89 Å (5 O), Zn at 1.98 Å (4 O)", "Bader_charge_e": 0.62}], "trapped_electrons": {"of_the_highest_filled_level": "In with 3 O has 33% (and gains 0.89 e), Zn with 4 O has 4% (and gains 0.06 e)", "closest_of_those_metals": "In–Zn at 3.21 Å, against 3.87 in the perfect film"}, "H's_wavenumbers_cm⁻¹": [3239, 1163, 742], "film's_change": {"furthest_move": "O by 1.03 Å", "move_over_0.5_Å": "3 O and 1 In", "bonds_broken": "3 In–O", "bonds_made": "1 In–O"}, "atoms_within_3.5_Å_xyz": "H 0.00 0.00 0.00; O 0.35 -0.30 -0.88; O -0.33 0.67 1.61; Ga 1.96 0.65 -1.21; Zn -0.94 -1.06 -2.17; O 2.50 0.09 0.70; In 1.58 1.57 1.94; O -2.20 -1.79 -0.89; Zn -1.40 -0.55 2.57; O 1.82 2.36 -0.47; Zn 2.14 -1.72 1.38; O -1.38 2.72 -0.72; In -1.41 2.47 1.37; In -1.16 -3.06 0.50; Zn -2.62 1.41 -1.67; O 0.60 -2.90 1.75; O -1.62 0.52 -3.04", "formation_energy_eV": {"r²SCAN": 0.57, "HSE06": 0.34, "DD-PBE0": 0.01, "HISS": 0.2, "HSE06, relaxed": 0.29}, "notes": ["Here, in r²SCAN, the highest filled level lies over the conduction edge or within 0.3 eV of it, so in a larger cell the band may take its electrons."]}], "that_level_with_the_lower_of_H⁻_and_a_hydroxyl_beside_two_trapped_electrons_eV": {"r²SCAN": 0.88, "HSE06": 0.71, "DD-PBE0": 0.38, "HISS": 0.51, "HSE06, relaxed": 0.67}, "methods_agree_on_that_one's_sign": true, "note_on_it": "In r²SCAN and HSE06 it rests on a shallow trap, whose electrons the band may take in a larger cell.", "notes": ["The defect was undone at 71 minima of charge +1, and the film gained under 0.05 eV at each."], "run_times": ["rough r²SCAN relaxations of a search, in our DFT code, 70 runs (161 to 162 atoms): 8 to 62 s each on one H200.", "rough r²SCAN relaxations of a search, in our DFT code, 4 runs (162 atoms): 32 to 41 s each on one H100.", "r²SCAN single points at the search's sites, with the search for lower states, in our DFT code, 4 runs (162 atoms): 63 to 84 s each on one H200.", "r²SCAN single points at the search's sites, with the search for lower states, in our DFT code (162 atoms): 10 s on one H100.", "r²SCAN relaxation and single point, in our DFT code, 8 runs (161 to 162 atoms): 13 to 27 s each on one H200.", "single points in HSE06, DD-PBE0, HISS, with the search for lower states, in our DFT code, 19 runs (161 to 162 atoms): 36 to 58 s each on one H200.", "HSE06 relaxation and single point, in our DFT code, 7 runs (161 to 162 atoms): 19 to 34 s each on one H200.", "single points in r²SCAN, HSE06, DD-PBE0, HISS, with the search for lower states, in our DFT code (161 atoms): 134 s on one H200.", "single points in HSE06, with the search for lower states, in our DFT code (161 atoms): 34 s on one H200.", "the whole cell's rough r²SCAN force constants, by finite differences, in our DFT code, 17 runs (162 atoms): 114 to 177 s each on one H200.", "HSE06 relaxation and single point, in our DFT code (162 atoms): 26 s on one H100.", "r²SCAN saddle search and single point, in our DFT code, 10 runs (162 atoms): 13 to 21 s each on one H200.", "HSE06 saddle search and single point, in our DFT code, 12 runs (162 atoms): 25 to 37 s each on one H200.", "r²SCAN saddle search and single point, in our DFT code, 2 runs (162 atoms): 15 to 20 s each on one H100.", "single points in HSE06, DD-PBE0, HISS, with the search for lower states, in our DFT code, 7 runs (162 atoms): 41 to 53 s each on one H100.", "the molecule H₂ in each method, in our DFT code (2 atoms): 104 s on one H200.", "r²SCAN saddle search and single point, in our DFT code, 5 runs (162 atoms): 185 to 321 s each on 8 vCPUs (AMD EPYC, Intel Xeon).", "HSE06 saddle search and single point, in our DFT code, 5 runs (162 atoms): 28 to 55 s each on one H100.", "the whole cell's rough r²SCAN force constants, by finite differences, in our DFT code, 5 runs (162 atoms): 126 to 169 s each on one H100.", "r²SCAN force constants by finite differences, in our DFT code, 7 runs (162 atoms): 10 to 18 s each on one H200.", "rough r²SCAN relaxations of a search, in our DFT code, 104 runs (161 to 162 atoms): 103 to 2,904 s each on 4 vCPUs (AMD EPYC, Intel Xeon).", "r²SCAN relaxation and single point, in our DFT code, 3 runs (161 to 162 atoms): 160 to 409 s each on 8 vCPUs (AMD EPYC, Intel Xeon).", "HSE06 relaxation and single point, in our DFT code, 2 runs (162 atoms): 476 to 787 s each on 16 vCPUs (AMD EPYC, Intel Xeon).", "r²SCAN force constants by finite differences, in our DFT code, 2 runs (162 atoms): 409 to 702 s each on 8 vCPUs (AMD EPYC, Intel Xeon).", "single points in HSE06, DD-PBE0, HISS, with the search for lower states, in our DFT code (162 atoms): 700 s on 16 vCPUs (AMD EPYC)."]}